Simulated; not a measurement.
{"formula": "Tl2CeYS4", "space_group": "P2/m", "property": "relaxed structure and formation energy", "method": {"name": "r²SCAN+rVV10", "program": "our DFT code"}, "notes": ["A learned potential took the relaxation's first steps, and DFT finished it. No distortion of lower symmetry was looked for, except any that an order of spins or orbitals brings, so the crystal may be unstable against one.", "The values with spin–orbit coupling rest on a further run, with no atom moved and the spins started along c. All the others leave it out. In our tests on six compounds, our DFT code and VASP differed by 0.01 eV per atom on average in the coupling's effect on the formation energy.", "The hull is built from a list of measured and predicted phases of these elements, in the same method. Most of those were relaxed by a learned potential and then loosely by DFT, which in a few left the potential's cell as it was.", "In our tests the cohesive energies of 22 transition metals missed by 0.4 eV per atom on average, and a compound carries its elements' errors in proportion.", "Without spin–orbit coupling, which lowers free atoms of Tl, Pb, Bi and Po, the cohesive energy is too high.", "A label such as Tl1 counts that element's sites, in the structure's order.", "Our list of phases has no other structure of this formula, so none was compared.", "r²SCAN leaves the 4f electron of trivalent Ce at the Fermi level, which can make an insulator a metal. A partly filled 4f shell has several states in r²SCAN, and a calculation can end in one that is up to 0.1 eV per atom above the lowest.", "With spin–orbit coupling a gap in r²SCAN+rVV10 is usually too narrow, so it needn't be nearer the real one than the gap without.", "r²SCAN+rVV10 can choose the wrong magnetic order, or give one to a crystal that really has none.", "The moment on Ce is the spin alone, without the orbital moment, which opposes the spin and is usually larger."], "caution": "Some of these results are doubtful; see the notes after them.", "values": {"formation_energy_eV_per_atom": -1.701, "energy_above_hull_meV_per_atom": 6, "cohesive_energy_eV_per_atom": 4.91, "band_gap_eV": 0.8, "gap_is_direct": false, "least_direct_gap_eV": 0.81, "density_g_per_cm3": 5.9, "volume_Å3_per_atom": 26.94, "magnetic_order": "ferromagnetic", "kind_of_order_is_decided_in_this_method": false, "net_moment_μB_per_formula_unit": 1.0, "formation_energy_with_spin_orbit_eV_per_atom": -1.66, "band_gap_with_spin_orbit_eV": 0.67, "dimensions_of_bonding": 3, "is_polar": false, "nearest_neighbours_Å": {"Y–S": 2.75, "Ce–S": 2.84, "Tl–S": 3.19}, "neighbours": {"Tl1": "6 S (4 at 3.26 and 2 at 3.27 Å) [TlS₆ octahedron, angles 78 to 102°]", "Tl2": "6 S (2 at 3.19 and 4 at 3.20 Å) [TlS₆ octahedron, angles 77 to 103°]", "Ce": "6 S (4 at 2.84 and 2 at 2.85 Å) [CeS₆ octahedron, angles 85 to 95°]", "Y": "6 S (2 at 2.75 and 4 at 2.77 Å) [YS₆ octahedron, angles 85 to 95°]", "S1": "1 Y at 2.75 Å, 2 Ce at 2.84 Å and 3 Tl (2 at 3.20 and 1 at 3.27 Å)", "S2": "2 Y at 2.77 Å, 1 Ce at 2.85 Å and 3 Tl (1 at 3.19 and 2 at 3.26 Å)"}, "lowest_mixture_of_other_formulas": [{"formula": "TlCeS2", "space_group": "R-3m", "share_of_atoms": 0.5, "formation_energy_eV_per_atom": -1.677, "structure_is_by_analogy": true}, {"formula": "TlYS2", "space_group": "R-3m", "share_of_atoms": 0.5, "formation_energy_eV_per_atom": -1.736, "structure_is_from": "the Materials Project"}], "energy_above_that_mixture_meV_per_atom": 6}, "structure": {"cell": {"a": 7.099, "b": 4.091, "c": 7.785, "beta": 107.59}, "sites": [["Tl", "1a", 0, 0, 0], ["Tl", "1e", 0.5, 0.5, 0], ["Ce", "1f", 0, 0.5, 0.5], ["Y", "1g", 0.5, 0, 0.5], ["S", "2m", 0.2443, 0, 0.7049], ["S", "2n", 0.2748, 0.5, 0.2986]], "relaxed_in": "r²SCAN+rVV10", "before_relaxation": {"source": "a calculated one from the Alexandria database", "space_group": "P2/m", "cell": {"a": 7.134, "b": 4.119, "c": 7.866, "beta": 107.47}, "sites": [["Tl", "1a", 0, 0, 0], ["Tl", "1e", 0.5, 0.5, 0], ["Ce", "1f", 0, 0.5, 0.5], ["Y", "1g", 0.5, 0, 0.5], ["S", "2m", 0.2404, 0, 0.7009], ["S", "2n", 0.274, 0.5, 0.3017]]}}, "notes_on_the_results": {"notes": ["Through its 6 S, Tl1 shares edges with 6 Tl, 4 Ce and 2 Y, and corners with 6 Y. Through its 6 S, Tl2 shares edges with 6 Tl, 2 Ce and 4 Y, and corners with 6 Ce. Through its 6 S, Ce shares edges with 6 Tl, 2 Ce and 4 Y, and corners with 6 Tl. Through its 6 S, Y shares edges with 6 Tl, 4 Ce and 2 Y, and corners with 6 Tl.", "The formation energy is relative to hcp Tl, fcc Ce, hcp Y (ferromagnetic in r²SCAN+rVV10, unlike the real metal; the moments lower that metal by about 40 meV per Y atom) and orthorhombic S₈.", "The magnetic order is undecided, since the states that were compared may fill their orbitals differently.", "The band gap is indirect, from the zone-boundary point k = (0.5, 0.5, 0) to the zone-boundary point k = (0, 0.5, 0.5). Both edges of the gap belong to the majority spin. The least direct gap within one spin lies at the zone-boundary point k = (0, 0.5, 0.5). Here k is in the reciprocal axes of the conventional cell.", "Beside the open 4f shell of trivalent Ce, the gap in r²SCAN+rVV10 usually opens at the 4f levels, and one of this size was typically a third of HSE06's in our tests."], "on_the_method": {"known_error": "On compounds with a large volume per atom in our tests, it missed measured formation enthalpies by 0.06 eV per atom and volumes by 1.7% on average. Its competing phases and elements may have used any of our builds. Put on one zero, their energies agreed within 0.13 meV per atom in nine of ten, but about one magnetic run in fifty ended in another state."}}, "run_times": {"relaxation_and_ground_state": ["The learned potential PET-MAD, first guess at the structure, which DFT may not use (8 atoms): 11 s on 4 vCPUs (AMD EPYC).", "Our DFT code, r²SCAN+rVV10 single point, 5 runs (8 atoms, spin-polarised): from 43 s to 93 s (both of those: 96 k-points, light settings) on 4 vCPUs, summing to 5.3 min.", "Our DFT code, r²SCAN+rVV10 single point, 9 runs (spin-polarised): from 19 s (16 atoms, 48 k-points, light settings) to 6.4 min (16 atoms, 100 k-points) on 16 vCPUs, summing to 11 min.", "Our DFT code, r²SCAN+rVV10 relaxation, 4 runs (spin-polarised): from 74 s (8 atoms, 168 k-points, 2 steps) to 10 min (16 atoms, 48 k-points, 5 steps) on 16 vCPUs, summing to 17 min.", "Our DFT code, r²SCAN+rVV10 relaxation (16 atoms, 100 k-points, spin-polarised, 2 steps): 3.8 min on 32 vCPUs (AMD EPYC).", "Our DFT code, r²SCAN+rVV10 single point (8 atoms, 96 k-points, light settings): 6 s on 4 vCPUs (Intel Xeon).", "Our DFT code, r²SCAN+rVV10 relaxation, with its SCF unconverged (16 atoms, 48 k-points, spin-polarised): 2.9 min on 16 vCPUs (Intel Xeon).", "Our DFT code, r²SCAN+rVV10 single point with band energies, 3 runs (8 atoms, 168 k-points, spin-polarised): from 49 s (bands at 190 k-points) to 1.7 min (bands at 57 k-points) on 16 vCPUs (Intel Xeon), summing to 3.7 min.", "Our DFT code, r²SCAN+rVV10 single point with band energies (8 atoms, 54 k-points, bands at 18 k-points, spin-polarised): 69 s on 4 vCPUs (Intel Xeon).", "Our DFT code, r²SCAN+rVV10+SOC single point with band energies, 2 runs (8 atoms, 54 k-points): 2.3 min (bands at 18 k-points) and 8.8 min (with a search for the band edges over many further k-points) on 16 vCPUs (Intel Xeon).", "Together these used 15 vCPU-hours."]}}